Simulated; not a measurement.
{"defect": "a vacancy of O", "passivant": "H and F", "place": "2.0 Å into the amorphous Al₂O₃ from interface 1, amorphous InGaZnO₄ under amorphous Al₂O₃", "stack": "amorphous Al₂O₃ on amorphous InGaZnO₄", "series": ["the passivants of one O vacancy (at O122, a vacancy of O) in a stack of amorphous Al₂O₃ on amorphous InGaZnO₄, by the passivant", "H and F at the O vacancy of amorphous Al₂O₃ in a stack of amorphous Al₂O₃ on amorphous InGaZnO₄, by its depth at interface 1, amorphous InGaZnO₄ under amorphous Al₂O₃"], "model": "The clean cell has 270 atoms and is 11.0 × 11.0 Å in the plane. It repeats 14 Å of amorphous InGaZnO₄ and 11 Å of amorphous Al₂O₃, with no vacuum. The periodic stack has 14 Å of amorphous InGaZnO₄ and 11 Å of amorphous Al₂O₃, with two abrupt interfaces and no hydrogen. Both glasses were melted and quenched together, with walls to keep their cations from mixing, on the learned potential NEP89, and then annealed on the learned potential PET-MAD, while a restraint kept the layers from polarising along the normal. This one was chosen from 8 that r²SCAN relaxed, by their energies, gaps, built-in fields and odd coordinations. r²SCAN aged it by keeping whichever of 630 local disturbances lowered it, and relaxed its atoms and its period at a fixed area. The disorder of so small a cell leaves a built-in field of about 0.4 V/nm in the amorphous InGaZnO₄, in r²SCAN. It is one model of many possible local structures.", "method": "Plane-wave PAW DFT in our DFT code, with waves that fade out about a cutoff of 510 eV and end at 561, the one k-point (¼, ¼, ¼) and 0.01 eV of Gaussian smearing. The meta-GGA r²SCAN and the screened hybrid HSE06 each relaxed all the atoms, at a fixed lattice. The learned potential PET-MAD, which knows no charge, relaxed 56 starts of the bare defect and 108 with the passivant, and proposed their forms. Rough neutral single points, and then the relaxed states' orbitals, suggested which charges could be stable with the Fermi level between about 0.0 and 4.2 eV on HSE06's scale below. No charge past ±4 was tried, nor past ±2 in a cell that differs from the clean one only by an O atom or an added H. r²SCAN relaxed the likeliest forms, and any that were built by rule, with the charge +2, +1 or 0 when bare and +2 or 0 with the passivant. In each charge that the bare defect or the passivated one held, it also relaxed any new form among the lowest two that another learned potential found from those forms and 32 or more distortions. For the bare and the passivated defect that search had two rounds, whose starts and forms are counted together, repeats included. The second had more and other distortions, and handed up to twice as many forms to r²SCAN. HSE06 relaxed the lowest of them, and further starts. Each charge's lowest state was then solved again with a free spin and a search for lower electronic states. A charge counts only if it stays at the defect, and its periodic images are removed by this study's own solution of Komsa and Pasquarello's model for layered dielectrics. The single points are only of the charges that HSE06 holds. So small a cell can't show a shallow level. A layer's band edges are calculated apart, in the same functional on a k-mesh, and lined up by the potential at its inner atoms. They are the bulk material's, and lack a thin layer's confinement, though a monolayer's are those of the lone sheet. A crystal's have r²SCAN's shift from spin–orbit coupling, which nothing else has, and a glass's lie in the tails of its bands. No energy has vibrations or temperature.", "known_errors": "Against 10 measured activation energies of H₂'s reaction with dangling bonds and of the H's loss, with zero-point terms, HSE06 was 0.35 eV off on average (16% of their size). That missed our marks, but beat predicting no change between like cases. The others' mean misses were: HISS 0.36 eV (17%), r²SCAN 0.39 eV (18%). At the Si and Ge of a channel, its barriers counted from H₂ in the gas were on average 0.33 eV too low (21%), and its energies to free an H atom 0.48 eV too high (18%). Some of the measured barriers count from H₂ dissolved in the oxide, which could move that first error by 0.1 eV (6%) either way. Those are all in Si, SiGe, SiC or SiO₂, and no other material's, passivant's or step's energy was checked. r²SCAN's anharmonic X–H stretches were on average 2.6% from 12 measured ones, some of them on free surfaces. That failed our check, as it did no better between like cases than predicting no change. Against 10 measured levels of dangling bonds at Si and SiC under SiO₂, HSE06 was 0.58 eV off on average (28% of the gap). That failed our check, as it did no better between like cases than predicting no change. On Si its +1/0 levels were on average 0.31 eV too low (28%), and its 0/−1 levels 0.13 eV too high (12%). On SiC those of a C adatom over a second-layer C, which may not be the measured centre, were 2.01 eV too high (62%). Against 46 measured levels of main-group defects in bulk crystals, placed in the middle of such stacks' channels, HSE06 gave a value for 43, and was 0.13 eV off on average (7% of the gap). That missed our marks, but beat predicting no change between like cases. Against 24 measured levels of transition metals placed likewise, HSE06 was 0.18 eV off on average (13% of the gap). That passed our check. Against 9 measured levels in insulators, which are less surely assigned, HSE06 gave a value for 7, and was 0.54 eV off on average (8% of the insulator's calculated gap), mostly too low. That missed our marks, but beat predicting no change between like cases. Against 36 measured valence offsets at insulators, HSE06 was 0.73 eV off on average (36% of their size), mostly too low. That missed our marks, but beat predicting no change between like cases. HSE06's isotropic hyperfine couplings were a median of 22% from 9 measured ones. That missed our marks, but beat predicting no change between like cases. This stack's HSE06 barrier for holes from amorphous InGaZnO₄ into amorphous Al₂O₃, as a mean over its interfaces, is 1.21 eV (127%) under one laboratory's measurement, and has the opposite sign, so which side's band edge is the higher is probably wrong here. A 4×4 k-mesh moved r²SCAN's formation energies of seven defects by up to 0.03 eV (about 1%) in a stack on Si that is 12 Å wide, and a Si vacancy's by 0.18 eV (about 5%) in one of 11 Å. The search for forms had one round unless the method says two, and it can miss a lower one, above all in a glass. After one round, a harder search put some charge over 0.1 eV lower in r²SCAN in 18 of 70 random defects, by 0.55 eV on average (19% of those formation energies) and up to 1.3. After two, a third round did so in 8 of 50 others, by 0.47 eV on average (23% of those formation energies) and up to 1.0. A state with fewer than two unpaired electrons had our DFT code's light search for lower electronic states, and its standard one lowered none of 180 such states. In 139 defects, VASP's r²SCAN levels on the same structures differed by 0.02 eV on average (0.8% of the first layer's HSE06 gap). In 73 cases drawn at random, a wider search from another seed found a passivated form over 0.1 eV lower in r²SCAN for 21, by up to 3.44 eV (74% of its binding energy). In 69 cases, VASP's r²SCAN binding energy on the same structures differed by 0.03 eV on average (0.5%).", "notes": ["In HSE06 the valence band of amorphous Al₂O₃ reaches into the gap of amorphous InGaZnO₄, to 0.32 eV, so a level or a Fermi level under that lies in that band.", "Bare: In charge +2 the atoms ended in different forms in HSE06 and r²SCAN, so part of their difference is one of structure.", "Bare: No vacancy was annealed. An ionic glass can close up around an ionised one, so charge +2 may reach lower forms, which would raise its levels. In two bulk cells of amorphous IGZO, anneals gained 0.5 to 0.9 eV, though much of that may have been the glass's own ageing.", "Bare: The defect may have further levels in its own layer's wider gap, since a charge whose orbital lies in the bands of amorphous InGaZnO₄ can't be kept on it here.", "Bare: At a level outside the gap of amorphous InGaZnO₄, one of the two charges would in time give its carrier to those bands. It stays at the defect here, since this thin cell's gap is wider or its own atoms hold it.", "With the passivant: Other charges were tried only in r²SCAN, which gave none that HSE06 took up. This cell can't show a shallow level.", "With the passivant: The defect may have further levels in its own layer's wider gap, since a charge whose orbital lies in the bands of amorphous InGaZnO₄ can't be kept on it here."], "conventions": "Edges, levels and orbitals count from each functional's own valence edge of amorphous InGaZnO₄, where that layer comes nearest to the bare defect. A built-in field makes that edge vary with depth, which moves any energy that changes the charge. A binding energy is what it takes to remove the passivant, and a reaction energy is negative where passivation gives energy off. An energy at an edge or at mid-gap has the Fermi level there in amorphous InGaZnO₄, and each defect in its lowest held charge. Atoms keep their numbers in the clean stack, added ones follow those, and z runs across the layers. Each near atom is at its periodic image nearest the defect, so a bond may cross the cell's edge. An IAO charge is an atom's charge in our DFT code's intrinsic atomic orbitals.", "band_edges_eV": {"HSE06": {"amorphous InGaZnO₄": {"valence": 0.0, "conduction": 2.62}, "amorphous Al₂O₃": {"valence": 0.32, "conduction": 5.75}}, "HISS": {"amorphous InGaZnO₄": {"valence": 0.0, "conduction": 3.55}, "amorphous Al₂O₃": {"valence": 0.25, "conduction": 6.76}}, "TASK": {"amorphous InGaZnO₄": {"valence": 0.0, "conduction": 2.47}, "amorphous Al₂O₃": {"valence": 0.21, "conduction": 6.33}}, "r²SCAN": {"amorphous InGaZnO₄": {"valence": 0.0, "conduction": 1.51}, "amorphous Al₂O₃": {"valence": 0.29, "conduction": 4.66}}}, "binding_energy_eV": {"against a free H atom and a free F atom": {"with both in charge +2": {"HSE06": 8.12, "HISS": 8.18, "r²SCAN": 8.49}, "at the valence edge": {"HSE06": 8.12, "HISS": 8.18, "r²SCAN": 8.49}, "at mid-gap": {"HSE06": 8.12, "HISS": 8.18, "r²SCAN": 8.49}, "at the conduction edge": {"HSE06": 8.12, "HISS": 8.18, "r²SCAN": 8.49}}}, "reaction_energy_at_mid-gap_eV": {"exchanging atoms with H₂ molecules and F₂ molecules": {"HSE06": -5.08, "HISS": -5.27, "r²SCAN": -5.3}, "from HF": {"HSE06": -2.18, "HISS": -2.23, "r²SCAN": -2.48}}, "effect on the gap of amorphous InGaZnO₄": {"bare, it has the charge +2 across the gap, as a fixed charge or an ionised donor; with the passivant, it has the charge +2 across the gap, as a fixed charge or an ionised donor": ["HSE06", "HISS", "r²SCAN"]}, "lowest_held_charges_as_the_Fermi_level_rises_through_that_gap": {"bare": {"HSE06": ["+2"], "HISS": ["+2"], "TASK": ["+2", "0"], "r²SCAN": ["+2"]}, "passivated": {"HSE06": ["+2"], "HISS": ["+2"], "r²SCAN": ["+2"]}}, "charge_transition_levels_eV": {"bare": {"+2/+1, which are never the lowest together in HSE06": {"HSE06": 3.46, "HISS": 4.22, "TASK": 2.71, "r²SCAN": 2.47}, "+2/0": {"HSE06": 2.92, "HISS": 3.57, "TASK": 2.13, "r²SCAN": 2.01}, "+1/0, which are never the lowest together in HSE06": {"HSE06": 2.37, "HISS": 2.92, "TASK": 1.55, "r²SCAN": 1.56}}, "passivated": "No deep level was found."}, "agreement_of_the_functionals": {"spread_of_the_binding_energy_at_mid-gap": "0.37 eV, or 5% of HSE06's binding energy", "all_give_the_reaction_with_the_elements_one_sign": true, "all_give_one_effect_on_the_gap": true}, "bare_at_mid-gap_in_HSE06": [{"charge": "+2", "net_spin_moment_mu_B": 0, "atoms": [{"atom": "Al183", "bonds_angstrom": {"O199": 1.663, "O220": 1.734, "O205": 1.761, "O228": 1.888}, "bond_angles_degrees": [86.0, 87.8, 99.8, 107.5, 141.1, 144.0], "iao_charge": 1.35, "iao_charge_in_the_clean_stack": 1.34}, {"atom": "Al178", "bonds_angstrom": {"O264": 1.744, "O101": 1.774, "O262": 1.776, "O259": 1.807}, "bond_angles_degrees": [94.1, 100.2, 110.3, 114.7, 116.0, 122.4], "iao_charge": 1.35, "iao_charge_in_the_clean_stack": 1.35}, {"atom": "In25", "bonds_angstrom": {"O106": 2.055, "O117": 2.09, "O229": 2.097, "O225": 2.123}, "bond_angles_degrees": [88.7, 92.5, 109.5, 116.3, 120.0, 126.4], "iao_charge": 1.31, "iao_charge_in_the_clean_stack": 1.31}, {"atom": "Ga12", "bonds_angstrom": {"O74": 1.832, "O83": 1.846, "O119": 1.893, "O268": 1.906}, "bond_angles_degrees": [85.7, 93.3, 96.9, 116.8, 128.8, 139.0], "iao_charge": 1.13, "iao_charge_in_the_clean_stack": 1.11}, {"atom": "O259", "bonds_angstrom": {"Al168": 1.797, "Al178": 1.807, "Al180": 1.976}, "bond_angles_degrees": [116.2, 118.1, 125.2], "iao_charge": -0.89, "iao_charge_in_the_clean_stack": -0.88}, {"atom": "Al145", "bonds_angstrom": {"O199": 1.678, "O219": 1.759, "O137": 1.794, "O71": 1.825}, "bond_angles_degrees": [99.6, 100.1, 102.9, 106.1, 115.2, 130.4], "iao_charge": 1.35, "iao_charge_in_the_clean_stack": 1.31}, {"atom": "O211", "bonds_angstrom": {"Al141": 1.798, "Al184": 1.859, "Al190": 1.911}, "bond_angles_degrees": [93.7, 100.3, 119.2], "iao_charge": -0.9, "iao_charge_in_the_clean_stack": -0.89}, {"atom": "Al150", "bonds_angstrom": {"O234": 1.786, "O270": 1.789, "O219": 1.82, "O236": 1.839, "O233": 1.926}, "iao_charge": 1.33, "iao_charge_in_the_clean_stack": 1.27}], "distances_across_the_defect_angstrom": {"Al183–In25": 3.66, "Al183–Al178": 4.78, "Al178–In25": 4.83}, "new_bonds_angstrom": {"Zn44–O104": 2.26, "Al146–O213": 2.1, "Al178–O259": 1.81, "Al183–O228": 1.89, "Al190–O211": 1.91}, "broken_bonds_angstrom": {"Ga12–O259": 2.81, "Al145–O211": 2.91, "Al150–O199": 3.31, "Al159–O219": 2.87, "Al176–O228": 2.96}, "largest_move_of_a_host_atom_angstrom": {"within 5 Å": 1.23, "beyond": 0.65}, "included_correction_for_periodic_images_eV": 0.24}], "passivated_in_HSE06": [{"charge": "+2", "net_spin_moment_mu_B": 0, "atoms": [{"atom": "H271", "bonds_angstrom": {"O225": 0.966}, "iao_charge": 0.4}, {"atom": "F272", "bonds_angstrom": {"Al183": 1.736, "In25": 2.333}, "bond_angles_degrees": [117.5], "iao_charge": -0.54}, {"atom": "Al183", "bonds_angstrom": {"O199": 1.734, "F272": 1.736, "O205": 1.741, "O220": 1.755}, "bond_angles_degrees": [96.5, 106.7, 108.0, 108.3, 109.8, 126.0], "iao_charge": 1.41, "iao_charge_in_the_clean_stack": 1.34}, {"atom": "Al178", "bonds_angstrom": {"O264": 1.749, "O262": 1.753, "O101": 1.788, "O259": 1.81}, "bond_angles_degrees": [91.9, 99.9, 110.4, 114.6, 116.5, 124.4], "iao_charge": 1.35, "iao_charge_in_the_clean_stack": 1.35}, {"atom": "In25", "bonds_angstrom": {"O106": 2.113, "O229": 2.136, "O117": 2.157, "F272": 2.333, "O225": 2.35, "O204": 2.43, "O134": 2.472}, "iao_charge": 1.34, "iao_charge_in_the_clean_stack": 1.31}, {"atom": "Ga12", "bonds_angstrom": {"O83": 1.827, "O74": 1.837, "O268": 1.876, "O119": 1.916}, "bond_angles_degrees": [87.2, 92.5, 98.7, 116.0, 130.1, 136.8], "iao_charge": 1.12, "iao_charge_in_the_clean_stack": 1.11}, {"atom": "O259", "bonds_angstrom": {"Al168": 1.795, "Al178": 1.81, "Al180": 1.932}, "bond_angles_degrees": [113.6, 120.5, 123.4], "iao_charge": -0.89, "iao_charge_in_the_clean_stack": -0.88}, {"atom": "In31", "bonds_angstrom": {"O130": 1.992, "O70": 2.049, "O112": 2.074, "O206": 2.139}, "bond_angles_degrees": [85.3, 94.2, 100.5, 101.2, 121.1, 142.6], "iao_charge": 1.25, "iao_charge_in_the_clean_stack": 1.25}], "distances_across_the_defect_angstrom": {"Al183–In25": 3.49, "Al183–Al178": 4.06, "Al178–In25": 4.81}, "new_bonds_angstrom": {"Ga7–O117": 1.97, "In25–O204": 2.43, "In25–F272": 2.33, "Zn44–O104": 2.2, "Al146–O213": 1.97, "Al178–O259": 1.81, "Al183–F272": 1.74, "O225–H271": 0.97}, "broken_bonds_angstrom": {"Ga12–O259": 2.68, "In31–O117": 3.33, "Zn59–O266": 2.96}, "largest_move_of_a_host_atom_angstrom": {"within 5 Å": 1.17, "beyond": 0.31}, "included_correction_for_periodic_images_eV": 0.35, "near_atoms_angstrom": {"F272": [-0.11, 0.56, 0.44], "H271": [0.39, -1.0, -0.78], "O225": [1.35, -0.93, -0.87], "In25": [1.47, 1.41, -1.05], "Al183": [-0.23, 1.32, 2.0], "O115": [0.16, -2.67, 0.58], "O264": [-1.93, -0.75, -1.83], "Al146": [1.9, -2.02, 0.57], "O262": [-2.47, -1.13, 1.04], "Al178": [-2.96, -0.38, -0.47], "O106": [-0.16, 2.23, -2.12], "Al157": [-1.51, -2.65, 1.12], "O229": [2.45, 2.04, 0.73], "O220": [1.24, 0.94, 2.89], "O101": [-2.92, 1.4, -0.52], "O205": [-0.06, 2.96, 1.44], "O199": [-1.6, 0.66, 2.82], "Ga14": [-1.44, -2.48, -2.16], "Ga7": [1.82, -1.46, -2.78], "O117": [2.21, 0.46, -2.85], "O84": [0.31, -2.83, -2.58], "O134": [1.32, 3.88, -0.94], "O204": [3.64, 2.42, -1.46], "O259": [-4.47, -1.38, -0.54], "O119": [3.41, -2.44, -2.45], "Al168": [5.04, -0.45, -0.15], "O83": [4.79, -0.18, -1.91], "In31": [1.02, 3.2, -4.33], "Al180": [-4.38, -3.31, -0.51], "O70": [-0.02, 1.71, -5.27], "O130": [2.79, 3.62, -3.5], "O112": [0.04, 4.77, -3.4], "Ga12": [5.16, -1.73, -2.81], "O268": [-4.82, -3.21, -2.29], "O74": [-4.73, -1.58, -4.26], "O206": [1.31, 4.0, -6.29]}}], "hydrogen's_vibrations_in_r²SCAN": {"charge": "+2", "stretches_with_only_that_bond's_atoms_moving_per_cm": [{"bond": "O225–H271", "length_angstrom": 0.971, "with_H": {"harmonic": 3665, "anharmonic_fundamental": 3481}, "with_D": {"harmonic": 2668, "anharmonic_fundamental": 2570}}]}, "higher_forms_with_the_passivant": {"charge +2": {"HSE06": [{"eV_higher": 0.16, "net_spin_moment_mu_B": 0, "new_bonds_angstrom": {"In25–O134": 2.4, "In25–F272": 2.36, "Zn44–O104": 2.22, "Al146–O213": 1.99, "Al178–O259": 1.82, "Al183–F272": 1.74, "O225–H271": 0.97}, "broken_bonds_angstrom": {"Ga12–O259": 2.57}}], "r²SCAN": [{"eV_higher": 0.11, "net_spin_moment_mu_B": 0, "new_bonds_angstrom": {"In25–O134": 2.42, "In25–F272": 2.36, "Zn44–O104": 2.19, "Al146–O213": 1.99, "Al178–O259": 1.82, "Al183–F272": 1.75, "O225–H271": 0.97}, "broken_bonds_angstrom": {"Ga12–O259": 2.61}}, {"eV_higher": 0.16, "net_spin_moment_mu_B": 0, "new_bonds_angstrom": {"Ga7–O117": 2.04, "In25–O204": 2.45, "In25–F272": 2.37, "Zn44–O104": 2.08, "Al146–O213": 2.16, "Al178–O259": 1.79, "Al183–F272": 1.73, "O264–H271": 0.99}, "broken_bonds_angstrom": {"Ga12–O259": 2.75, "In31–O117": 3.05, "Zn44–O264": 2.99, "Zn59–O266": 2.91, "O82–Al171": 2.36}}, {"eV_higher": 0.33, "net_spin_moment_mu_B": 0, "new_bonds_angstrom": {"In25–O204": 2.38, "In39–O117": 2.4, "Zn44–O104": 2.14, "O73–Al151": 1.99, "O139–Al141": 2.07, "Al178–O199": 1.91, "Al178–F272": 1.88, "Al183–F272": 1.81, "O264–H271": 0.99}, "broken_bonds_angstrom": {"In38–O138": 2.8, "In39–O72": 3.03, "Zn44–O264": 3.28, "Al141–O219": 2.57, "Al150–O199": 2.88, "Al151–O233": 2.38}}, {"eV_higher": 0.51, "net_spin_moment_mu_B": 0, "new_bonds_angstrom": {"In25–O204": 2.45, "Zn44–O104": 2.15, "Al146–O213": 2.02, "Al178–F272": 1.83, "Al183–F272": 1.81, "O225–H271": 1.02}, "broken_bonds_angstrom": {"Zn44–O264": 3.03}}, {"eV_higher": 0.65, "net_spin_moment_mu_B": 0, "new_bonds_angstrom": {"In25–F272": 2.29, "Zn44–O104": 2.23, "O98–Al182": 2.09, "O115–H271": 0.99, "Al146–O213": 1.96, "Al178–O259": 1.81, "Al183–F272": 1.73}, "broken_bonds_angstrom": {"Ga12–O259": 2.66}}]}}, "charges_tried_and_not_held_with_the_passivant": {"r²SCAN": {"0": "an electron lay in the stack's own empty states, wholly or in part"}}, "run_times": ["r²SCAN relaxation in our DFT code, 33 runs (269 to 271 atoms): 71 to 793 s each on 16 vCPUs (AMD EPYC, Intel Xeon).", "search of the defect's forms with the learned potential PET-MAD, 4 runs (269 to 271 atoms): 325 to 510 s each on 16 vCPUs (AMD EPYC, Intel Xeon).", "r²SCAN single point with a search for lower states in our DFT code, 5 runs (269 to 271 atoms): 135 to 561 s each on 16 vCPUs (AMD EPYC, Intel Xeon).", "r²SCAN rough single points on the proposed forms in our DFT code, 11 runs (269 to 271 atoms): 100 to 329 s each on 16 vCPUs (AMD EPYC, AMD EPYC 9R45, Intel Xeon).", "relaxations with a learned potential, and not DFT, 8 runs (269 to 271 atoms): 4 to 17 s each on one shared H100.", "HSE06 relaxation in our DFT code, 5 runs (269 to 270 atoms): 17 to 25 s each on one H200.", "HSE06 single point with a search for lower states in our DFT code, 3 runs (269 to 270 atoms): 35 to 59 s each on one H200.", "HSE06 single point with a search for lower states in our DFT code (269 atoms): 36 s on one H100.", "HISS single point with a search for lower states in our DFT code, 2 runs (269 atoms): 52 to 58 s each on one H200.", "HISS single point with a search for lower states in our DFT code, 2 runs (269 to 270 atoms): 63 to 79 s each on one H100.", "TASK single point with a search for lower states in our DFT code, 4 runs (269 to 270 atoms): 129 to 391 s each on 16 vCPUs (AMD EPYC, Intel Xeon).", "HSE06 relaxation in our DFT code, 2 runs (271 atoms): 668 to 1,222 s each on 16 vCPUs (Intel Xeon).", "HSE06 single point with a search for lower states in our DFT code (271 atoms): 609 s on 32 vCPUs (AMD EPYC).", "HISS single point with a search for lower states in our DFT code (271 atoms): 1,042 s on 32 vCPUs (AMD EPYC 9755).", "r²SCAN displacements of hydrogen in our DFT code (271 atoms): 255 s on 16 vCPUs (AMD EPYC)."]}